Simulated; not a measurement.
{"formula": "Mn3AuN", "space_group": "Pm-3m", "property": "orbital make-up of the electronic states", "method": {"name": "r²SCAN, with Löwdin's projections of the states", "program": "our DFT code", "known_error": "In our tests on 61 crystals, our DFT code and VASP agreed within 0.05 eV on a centre and 1 point on a share nine times in ten, but another choice of orbitals often changes a share by 10 to 60% of itself, and typically moves a centre by 0.1 eV, or by 0.3 for an early metal's d and 0.7 for a metal's p."}, "notes": ["Our DFT code projects the states on free atoms' orbitals, made orthogonal by Löwdin's method, and our own script averages over energy, so counts and shares are approximate.", "A shell's centre is the mean energy of the middle 80% of its filled states, over all its element's atoms, and its marks are the means around their 10% and 90% points. Its count includes its share of the bonds, so a formally empty shell has one too.", "What a shell has below the lowest energy that is counted, as in the 2s bands of N, O and F, is left out, so its count can be short.", "Energies are from the Fermi level, and states are counted down to −12 eV. A shell may have gaps between its marks, so its centre is a mean and needn't be a level. Weight in a distant band can pull a mark far out, and the centre too.", "Densities of states are of both spins, and are converged to about 5%, except beside narrow peaks and in dips. Those at the Fermi level are averaged over about 0.1 eV, so beside a steep edge they take in its tail.", "The rest of the states lies in shells that aren't named, such as most elements' outer s, or in no orbital, as between the atoms. Most metals' empty p shells aren't projected on, so their neighbours' counts and shares take in part of that weight.", "These states are calculated without spin–orbit coupling, which would split Au 5d.", "The remaining notes are on the crystal's structure and ground state.", "r²SCAN can give a metal moments that are too large, or that the real one lacks, and can choose the wrong order.", "r²SCAN's large moments on Mn made several metals' volumes over 5% too large in our tests."], "caution": "The crystal's structure or ground state is in some doubt; see the notes after the results.", "structure": {"cell": {"a": 4.017}, "sites": [["Mn", "3c", 0, 0.5, 0.5], ["Au", "1a", 0, 0, 0], ["N", "1b", 0.5, 0.5, 0.5]], "relaxed_in": "r²SCAN", "starting_structure": "a calculated one from the Materials Cloud three-dimensional crystals database, as copied in the data set Massive Atomic Diversity"}, "values": {"filled_shells": {"Mn 3d": {"electrons_per_atom": 5.5, "centre_eV": -3.01, "lower_mark_eV": -5.8, "upper_mark_eV": -1.1}, "Au 5d": {"electrons_per_atom": 9.6, "centre_eV": -5.1, "lower_mark_eV": -6.0, "upper_mark_eV": -3.4}, "N 2p": {"electrons_per_atom": 4.4, "centre_eV": -5.93, "lower_mark_eV": -7.7, "upper_mark_eV": -2.6}}, "states_at_the_fermi_level_per_eV_per_atom": 0.27, "mean_states_per_eV_per_atom_in_ranges_from_the_fermi_level": {"−1.5 to 0 eV": 0.51, "−0.3 to 0 eV": 0.26, "0 to 0.3 eV": 0.22, "0 to 1.5 eV": 0.55}, "shares_at_the_fermi_level_percent": {"Mn 3d": 70, "N 2p": 8, "Au 5d": 5, "the rest": 18}, "states_at_the_fermi_level_per_eV_per_atom_of_its_element": {"Mn 3d": 0.31, "Au 5d": 0.062, "N 2p": 0.1}}, "ground_state": {"method": "r²SCAN", "program": "our DFT code", "energy_above_hull_meV_per_atom": 0, "magnetic_order": "ferromagnetic", "kind_of_order_is_decided_in_this_method": false}, "notes_on_the_results": {"notes": ["Within 1.5 eV of the Fermi level the density of states, per eV and atom and averaged over about 0.1 eV, is highest (1.25) at +1.35 eV. Within 1.5 eV of the Fermi level it is lowest (0.20) at +0.20 eV.", "The remaining notes are on the crystal's structure and ground state.", "The magnetic order is undecided, since the lowest states are too close to rank with confidence."]}, "run_times": {"this_property": ["Our DFT code, r²SCAN single point with density of states (5 atoms, 9×9×9 k-mesh, 16×16×16 k-mesh for the density of states, spin-polarised): 30 s on 4 vCPUs (Intel Xeon)."]}}